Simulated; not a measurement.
{"formula": "MgNbFeIr", "space_group": "F-43m", "property": "Mössbauer parameters", "of": {"nucleus": "193Ir"}, "method": {"name": "r²SCAN", "program": "our DFT code", "known_error": "In our tests its isomer shifts missed 7 measured ones by 0.12 mm/s on average, of a range of 2.5, but none was in an alloy."}, "notes": ["The parameters are for atoms at rest. They are calculated with harder PAW data than usual. Velocities are for the γ ray of 73 keV. The splitting has the sign of eQVzz, for the ground level's tabulated quadrupole moment Q of +751 mb (Stone, IAEA, INDC(NDS)-0833, 2021).", "The hyperfine field rests on the calculated magnetic order, leaves out its orbital and dipolar parts, which can be as large, and isn't given as a value. It has hardly been tested at this nucleus, and may be several times off.", "The isomer shift is against Ir metal, from the density at the nucleus by a straight line that is fitted to the measured shifts of 7 sites. So few sites make the known error itself unsure, and five of them are complex ions, which we calculated in salts of our own choice. We have compared this nucleus's splitting with measurement in only one oxide, where they agreed.", "Spin–orbit coupling is left out, which can move the gradients at and beside Ir. In our tests it moved some heavy elements' by next to nothing, and Bi's in Bi₂Se₃ by over half.", "The gradients are those of the magnetic state, whose order, uneven filling of the orbitals or slight distortion can give a site a gradient or an asymmetry that the structure's symmetry forbids.", "In our repeats, our DFT code's and VASP's largest splittings of this nucleus differed by over a quarter in 8 of 34 crystals.", "The remaining notes are on the crystal's structure and ground state.", "r²SCAN puts the magnetic metals Cr, Fe and Co too low in energy beside many of their compounds, so one that has been made can seem unstable, most of all where that element is among its competing phases.", "r²SCAN can give a metal moments that are too large, or that the real one lacks, and can choose the wrong order."], "caution": "The crystal's structure or ground state is in some doubt; see the notes after the results.", "structure": {"cell": {"a": 6.227}, "sites": [["Mg", "4a", 0, 0, 0], ["Nb", "4b", 0.5, 0.5, 0.5], ["Fe", "4c", 0.25, 0.25, 0.25], ["Ir", "4d", 0.75, 0.75, 0.75]], "relaxed_in": "r²SCAN", "starting_structure": "a calculated one from the Alexandria database"}, "values": {"sites": {"Ir": {"isomer_shift_mm_per_s": 1.56, "contact_hyperfine_field_T": null}}}, "ground_state": {"method": "r²SCAN", "program": "our DFT code", "energy_above_hull_meV_per_atom": 111, "magnetic_order": "antiferromagnetic"}, "notes_on_the_results": {"notes": ["At Ir the calculation gives a contact hyperfine field of size 21.4 T.", "By Löwdin's projections, Ir's d orbitals hold 8.15 electrons, and dxy + dx²−y² − (dxz + dyz)/2 − dz² is 0.00, with z along the axis of Vzz. These counts move charge from anions to cations, so they compare only between sites with like neighbours, and to about 0.03 electron. A positive imbalance makes Vzz more positive, but uneven p orbitals, which aren't counted, often outweigh it.", "The structure's symmetry would allow no gradient at Ir, but the magnetic order, or a distortion too slight to be shown, breaks that symmetry.", "The remaining notes are on the crystal's structure and ground state.", "In its magnetic order, a distortion strains the crystal by up to 0.5%, which is averaged out in the structure that is given."]}, "run_times": {"this_property": ["Our DFT code, r²SCAN single point with electric field gradients, 2 runs (8 atoms, spin-polarised, 800 eV cutoff): 2.5 min (1,536 k-points) and 4.7 min (3,042 k-points) on 16 vCPUs (AMD EPYC).", "Our DFT code, r²SCAN single point (8 atoms, 720 k-points, spin-polarised): 67 s on 4 vCPUs (AMD EPYC).", "Together these used 2.0 vCPU-hours."]}}